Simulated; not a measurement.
{"formula": "Zn2MnTe3", "space_group": "Cc", "property": "orbital make-up of the electronic states", "method": {"name": "r²SCAN+rVV10, with Löwdin's projections of the states", "program": "our DFT code", "known_error": "In our tests on 61 crystals, our DFT code and VASP agreed within 0.05 eV on a centre and 1 point on a share nine times in ten, but another choice of orbitals often changes a share by 10 to 60% of itself, and typically moves a centre by 0.1 eV, or by 0.3 for an early metal's d and 0.7 for a metal's p."}, "notes": ["Our DFT code projects the states on free atoms' orbitals, made orthogonal by Löwdin's method, and our own script averages over energy, so counts and shares are approximate.", "A shell's centre is the mean energy of the middle 80% of its filled states, over all its element's atoms, and its marks are the means around their 10% and 90% points. Its count includes its share of the bonds, so a formally empty shell has one too.", "In our tests against measurement (in arXiv:1505.05245 and arXiv:2007.11150), r²SCAN put the d states of Zn and Cd 1.6 to 3.2 eV too high.", "Energies are from the valence-band top, and states are counted down to −12 eV, or −17 for Zn 3d, Te 5s and Te 5p. A shell may have gaps between its marks, so its centre is a mean and needn't be a level. Weight in a distant band can pull a mark far out, and the centre too.", "The shares of the highest filled and the lowest empty state are means over any states that are degenerate with them. Those within 0.3 eV can differ, since a flatter band nearby can outweigh that state.", "The rest of the states lies in shells that aren't named, such as most elements' outer s, or in no orbital, as between the atoms. Most metals' empty p shells aren't projected on, so their neighbours' counts and shares take in part of that weight.", "These states are calculated without spin–orbit coupling, which would split Te 5p.", "The remaining notes are on the crystal's structure and ground state.", "Without a U, the gap in r²SCAN+rVV10 of a compound with moments on an open d shell can be several times too narrow.", "With spin–orbit coupling a gap in r²SCAN+rVV10 is usually too narrow, so it needn't be nearer the real one than the gap without.", "r²SCAN+rVV10 can choose the wrong magnetic order, or give one to a crystal that really has none."], "caution": "The crystal's structure or ground state is in some doubt; see the notes after the results.", "values": {"filled_shells": {"Zn 3d": {"electrons_per_atom": 10.0, "centre_eV": -6.79, "lower_mark_eV": -6.9, "upper_mark_eV": -6.6}, "Mn 3d": {"electrons_per_atom": 5.4, "centre_eV": -2.94, "lower_mark_eV": -3.7, "upper_mark_eV": -1.1}, "Te 5s": {"electrons_per_atom": 1.9, "centre_eV": -10.98, "lower_mark_eV": -11.4, "upper_mark_eV": -8.3}, "Te 5p": {"electrons_per_atom": 5.0, "centre_eV": -2.31, "lower_mark_eV": -4.7, "upper_mark_eV": -0.7}}, "shares_within_0.3_eV_of_the_valence_band_top_percent": {"Te 5p": 78, "Mn 3d": 15, "Zn 3d": 2, "the rest": 4}, "shares_within_0.3_eV_of_the_conduction_band_bottom_percent": {"Mn 3d": 66, "Te 5p": 7, "Te 5s": 1, "the rest": 26}, "shares_of_the_highest_filled_state_percent": {"Te 5p": 76, "Mn 3d": 17, "Zn 3d": 2, "the rest": 3}, "shares_of_the_lowest_empty_state_percent": {"Mn 3d": 60, "Te 5p": 9, "the rest": 30}}, "structure": {"cell": {"a": 7.538, "b": 13.063, "c": 7.5, "beta": 109.34}, "sites": [["Zn", "4a", 0, 0.0835, 0], ["Zn", "4a", 0.0001, 0.2474, 0.5004], ["Mn", "4a", 0.0005, 0.4164, 0.9994], ["Te", "4a", 0.1189, 0.0822, 0.3727], ["Te", "4a", 0.1285, 0.2463, 0.8737], ["Te", "4a", 0.1296, 0.4122, 0.3808]], "relaxed_in": "r²SCAN+rVV10", "starting_structure": "a calculated one from the Alexandria database"}, "ground_state": {"method": "r²SCAN+rVV10", "program": "our DFT code", "energy_above_hull_meV_per_atom": 17, "magnetic_order": "antiferromagnetic"}, "notes_on_the_results": {"notes": ["The remaining notes are on the crystal's structure and ground state.", "The ground state's band edges weren't searched for again with spin–orbit coupling, so its gap with that may be too wide."]}, "run_times": {"this_property": ["Our DFT code, r²SCAN+rVV10 single point with density of states (24 atoms, 48 k-points, 320-point k-mesh for the density of states, spin-polarised): 6.5 min on 16 vCPUs (AMD EPYC)."]}}